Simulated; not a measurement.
{"formula": "Mg6CrN5", "space_group": "P6_3/mcm", "property": "relaxed structure and formation energy", "method": {"name": "r²SCAN", "program": "dft", "known_error": "On compounds other than oxides and halides in our tests, it missed measured formation enthalpies by 0.06 eV per atom and volumes by 1.6% on average. Its competing phases and elements may have used any of our builds. Put on one zero, their energies agreed within 0.13 meV per atom in nine of ten, but about one magnetic run in fifty ended in another state."}, "notes": ["A learned potential took the relaxation's first steps, and DFT finished it. No distortion of lower symmetry was looked for, except any that an order of spins or orbitals brings, so the crystal may be unstable against one.", "The hull is built from a list of measured and predicted phases of these elements, in the same method. Most of those were relaxed by a learned potential and then loosely by DFT, which in a few left the potential's cell as it was.", "In our tests the cohesive energies of 22 transition metals missed by 0.4 eV per atom on average, and a compound carries its elements' errors in proportion.", "A label such as N1 counts that element's sites, in the structure's order.", "The formation energy is relative to hcp Mg, antiferromagnetic bcc Cr and N₂ molecules.", "Our list of phases has no other structure of this formula, so none was compared.", "r²SCAN can choose the wrong magnetic order, or give one to a crystal that really has none."], "caution": "Some of these results are doubtful; see the notes after them.", "structure": {"cell": {"a": 5.609, "c": 10.882}, "sites": [["Mg", "12k", 0.4082, 0, 0.1155], ["Cr", "2a", 0, 0, 0.25], ["N", "4d", "1/3", "2/3", 0], ["N", "6g", 0.6886, 0, 0.25]], "relaxed_in": "r²SCAN", "before_relaxation": {"source": "a guess, made by putting other elements into a known structure and scaling its cell", "space_group": "P6_3/mcm", "cell": {"a": 5.57, "c": 10.939}, "sites": [["Mg", "12k", 0.3972, 0, 0.1206], ["Cr", "2a", 0, 0, 0.25], ["N", "4d", "1/3", "2/3", 0], ["N", "6g", 0.712, 0, 0.25]]}}, "values": {"formation_energy_eV_per_atom": -0.785, "energy_above_hull_meV_per_atom": 127, "cohesive_energy_eV_per_atom": 3.93, "band_gap_eV": 1.0, "gap_is_direct": true, "least_direct_gap_eV": 1.0, "density_g_per_cm3": 3.0, "volume_Å3_per_atom": 12.35, "magnetic_order": "antiferromagnetic", "kind_of_order_is_decided_in_this_method": true, "net_moment_μB_per_formula_unit": 0.0, "dimensions_of_bonding": 3, "is_polar": false, "nearest_neighbours_Å": {"Cr–N": 1.75, "Mg–N": 2.11}, "neighbours": {"Mg": "5 N (2 at 2.11, 1 at 2.15 and 2 at 2.54 Å) [MgN₅ square pyramid]", "Cr": "3 N at 1.75 Å [CrN₃ trigonal plane]", "N1": "6 Mg at 2.11 Å", "N2": "1 Cr at 1.75 Å and 6 Mg (2 at 2.15 and 4 at 2.54 Å)"}, "shortest_distances_of_other_pairs_Å": {"Mg–Mg": 2.72, "Mg–Cr": 2.72}, "lowest_mixture_of_other_formulas": [{"formula": "Mg3N2", "space_group": "Ia-3", "share_of_atoms": 0.833, "formation_energy_eV_per_atom": -0.922, "structure_is_from": "the Materials Project"}, {"formula": "CrN", "space_group": "Fm-3m", "share_of_atoms": 0.167, "formation_energy_eV_per_atom": -0.862, "structure_is_from": "the Materials Project"}], "energy_above_that_mixture_meV_per_atom": 127}, "notes_on_the_results": {"notes": ["In a separate calculation of its elastic constants at 0 K, a strain lowered the structure's energy, so it came out mechanically unstable. These values are for it undistorted.", "Through its 5 N, Mg shares a face with 1 Mg, edges with 5 Mg and 1 Cr, and corners with 12 Mg (Mg–N–Mg 103 to 160°) and 1 Cr. Through its 3 N, Cr shares edges with 6 Mg, and corners with 6 Mg.", "A distortion to a lower symmetry shifts atoms by up to 0.07 Å, which is averaged out in the structure that is given. Before that averaging, Cr has 3 N (2 at 1.72 and 1 at 1.80 Å).", "The band gap is direct, at L. The conduction bands are as low at Γ, to within 0.01 eV.", "Without a U, the gap in r²SCAN of a compound with moments on an open d shell can be several times too narrow."]}, "run_times": {"relaxation_and_ground_state": ["The learned potential PET-OMat, first guess at the structure, which DFT may not use (24 atoms): 10 s on 4 vCPUs (Intel Xeon).", "r²SCAN single point, 2 runs (24 atoms, spin-polarised): 22 s (75 k-points, light settings) and 35 s (48 k-points) on 4 vCPUs (AMD EPYC).", "r²SCAN single point, 8 runs (spin-polarised): from 14 s (24 atoms, 192 k-points, light settings) to 3.3 min (48 atoms, 98 k-points, light settings) on 16 vCPUs (AMD EPYC), summing to 6.2 min.", "r²SCAN relaxation, 2 runs (24 atoms, 196 k-points, spin-polarised): 96 s (6 steps) and 4.2 min (8 steps) on 16 vCPUs (AMD EPYC).", "r²SCAN single point (24 atoms, 196 k-points, light settings): 15 s on 4 vCPUs (AMD EPYC).", "r²SCAN single point, 20 runs (spin-polarised): from 9 s (24 atoms, 75 k-points, light settings) to 45 s (48 atoms, 96 k-points, light settings) on 16 vCPUs (AMD EPYC), summing to 8.2 min.", "r²SCAN relaxation, 3 runs (spin-polarised): from 31 s to 60 s (both of those: 48 atoms, 45 k-points, 6 steps) on 16 vCPUs (AMD EPYC), summing to 2.1 min.", "r²SCAN single point with band energies, 2 runs (24 atoms, 144 k-points, spin-polarised): 37 s (bands at 22 k-points) and 57 s (bands at 57 k-points) on 16 vCPUs (AMD EPYC).", "Together these used 6.5 vCPU-hours."]}}